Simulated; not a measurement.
{"formula": "AgGaSe2", "space_group": "P-4m2", "property": "large polarons", "method": {"name": "r²SCAN+rVV10, by Fröhlich's model and Feynman's solution of it, from the band masses, the Born charges and the vibrations at Γ, with the response to a field in r²SCAN", "program": "dft", "known_error": "In our tests on six simple semiconductors and halides, the electrons' coupling lay within 20% of the value that follows from measurements in five (listed by Devreese, arXiv:cond-mat/0004497) and was half of it in CuCl (whose measured phonon we took from memory), and holes, edges of d or f bands and compounds of Pb, Bi or Po weren't tested."}, "notes": ["Spin–orbit coupling is left out. Where an edge is made of the levels of Se, other than s levels, it can change that carrier's mass severalfold, and the other values change with the mass.", "Masses are in electron masses, at the polar phonons' energy from each band edge, and α is the Fröhlich coupling. The model leaves out short-range forces, which can trap a carrier whatever its α.", "The remaining notes are on the crystal's structure and ground state.", "r²SCAN+rVV10 puts Cu's and Ag's filled d levels too high, so such a compound's gap is typically 0.6 to 1.1 eV too narrow, and can close."], "caution": "Some of these results are doubtful; see the notes after them.", "structure": {"cell": {"a": 3.929, "c": 6.329}, "sites": [["Ag", "1a", 0, 0, 0], ["Ga", "1c", 0.5, 0.5, 0.5], ["Se", "2g", 0, 0.5, 0.2747]], "relaxed_in": "r²SCAN+rVV10", "starting_structure": "a calculated one from the Materials Project"}, "values": {"electron_frohlich_coupling": 0.181, "electron_polaron_binding_meV": 4.8, "electron_polaron_mass_m_e": 0.073, "hole_frohlich_coupling": 0.498, "hole_polaron_binding_meV": 13, "hole_polaron_mass_m_e": 0.71, "mean_longitudinal_polar_phonon_meV": 26}, "ground_state": {"method": "r²SCAN+rVV10", "program": "dft", "energy_above_hull_meV_per_atom": 35, "magnetic_order": "none"}, "notes_on_the_results": {"notes": ["ε∞ is 8.34 and ε₀ is 11.1, and 1/ε∞ − 1/ε₀, as a mean over directions, is 0.0294. The longitudinal polar modes that screen most lie between 18 and 35 meV.", "Electrons, at Γ: the conductivity mass is 0.071, and α uses ⟨√m⟩² = 0.073. Summed over the polar modes, α is 0.18, and with a mean phonon of 26 meV the length √(ħ/2mω) is 44.5 Å. The polaron is bound by 4.8 meV, and its mass is 0.073.", "Holes, at Γ: the conductivity mass is 0.64, and α uses ⟨√m⟩² = 0.52, over 2 bands. Summed over the polar modes, α is 0.50, and with a mean phonon of 26 meV the length √(ħ/2mω) is 16.7 Å. The polaron is bound by 13.2 meV, and its mass is 0.71. With the band's anisotropy, the coupling is taken to add to the polaron's mass as α = 0.56 would in a round band. By direction and band, the masses run from about 0.061 to 4.7 or more, so one mass stands for them only roughly.", "With so narrow a calculated gap, ε∞ and a light band's mass can be far off, and the polarons' values with them.", "The remaining notes are on the crystal's structure and ground state.", "The crystal lies 35 meV per atom above another structure of this formula, a measured one (COD 1509351) in space group I-42d."]}, "run_times": {"this_property": ["r²SCAN+rVV10 finite-difference Γ-point phonons with their ground state (4 atoms, 384 k-points): 28 s on 16 vCPUs (AMD EPYC).", "r²SCAN DFPT permittivity and Born charges with their ground state (4 atoms, 384 k-points, further k-points of its own for the field's response): 55 s on 4 vCPUs (AMD EPYC).", "r²SCAN+rVV10 single point with band energies (4 atoms, 216 k-points, bands at 49 k-points): 9 s on 4 vCPUs (AMD EPYC).", "Together these used 12 vCPU-minutes."]}}